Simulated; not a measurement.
{"formula": "SrGa2Ge2O8", "space_group": "P2_1/c", "property": "point defect", "of": {"defect": "Co on Ga's site", "site": ["Ga", "4e", 0.4329, 0.0762, 0.7348]}, "method": {"name": "HSE06 supercell at one k-point, with the atoms held where r²SCAN left them after a search in PBEsol, and corrected for its size", "program": "VASP 6.6.1, with our DFT code for the band gap and the permittivities, and pydefect 0.10.1 for the correction", "known_error": "Twelve levels of V to Ni in five semiconductors, none an oxide or halide, lay 0.2 eV too near the valence band on average and up to 0.75."}, "notes": ["VASP then ran HSE06 on five of the defect's structures and on the perfect cell, with the atoms held. Those are the states that were stable in r²SCAN or might become so, with any other spin that lay lowest in PBEsol but that neither of the two could hold, and the hybrid hasn't tested any other charge. The valence-band top is the perfect cell's highest level, moved by r²SCAN's step from its k-point to the true top, and the gap of 5.1 eV is HSE06's by our DFT code.", "Where Co has a partly filled d or f shell, its levels are less sure, since its structures and spins come from semilocal functionals, and a hybrid too can misplace such a shell.", "An electron that might trap itself beside it wasn't sought. Only the nearest neighbours are listed, so longer bonds may be left out.", "The remaining notes are on the crystal's structure and ground state.", "The gap in r²SCAN is typically 20 to 30% too narrow, by our tests."], "caution": "Some of these results are doubtful; see the notes after them.", "values": {"host_band_gap_eV": 5.15, "stable_charges": [1, 0, -1], "transition_levels": [{"charges": "+1/0", "above_valence_band_eV": 0.95, "below_conduction_band_eV": 4.19}, {"charges": "0/-1", "above_valence_band_eV": 3.11, "below_conduction_band_eV": 2.04}]}, "structure": {"cell": {"a": 8.592, "b": 9.694, "c": 9.214, "beta": 90.51}, "sites": [["Sr", "4e", 0.2499, 0.0869, 0.1152], ["Ga", "4e", 0.069, 0.6934, 0.0532], ["Ga", "4e", 0.4329, 0.0762, 0.7348], ["Ge", "4e", 0.0618, 0.0799, 0.7428], ["Ge", "4e", 0.4411, 0.6986, 0.0575], ["O", "4e", 0.0166, 0.0789, 0.3089], ["O", "4e", 0.0666, 0.6271, 0.6183], ["O", "4e", 0.0697, 0.1976, 0.6001], ["O", "4e", 0.2448, 0.075, 0.8292], ["O", "4e", 0.2614, 0.6348, 0.0022], ["O", "4e", 0.4243, 0.1981, 0.5843], ["O", "4e", 0.433, 0.6296, 0.6174], ["O", "4e", 0.4809, 0.0917, 0.3055]], "relaxed_in": "r²SCAN", "starting_structure": "a measured one from the Crystallography Open Database"}, "ground_state": {"method": "r²SCAN", "program": "our DFT code", "energy_above_hull_meV_per_atom": 0, "magnetic_order": "none"}, "notes_on_the_results": {"notes": ["Charges from +2 to −2 were calculated, in a supercell of 104 atoms whose images lie 12.5 Å apart. There, at one mean-value k-point, away from Γ, VASP relaxed 29 defect structures with PBEsol, and then, with r²SCAN, the best at each charge that the defect held. A relaxation stops, often at its first step in the second functional, once it is predicted to gain under 4 meV more in the first or 8 meV in the second, and that gain is counted. One that runs out of steps may have up to 50 meV left. The size correction (after Kumagai and Oba) uses a static permittivity of 7.0 to 7.6 by axis. Of two sites it is on the one that is lowest at a charge of 0, by 0.37 eV in PBEsol. Its other charges were started only there, and on another site its levels may differ.", "As the Fermi level rises through the gap, the defect's charge goes from +1 to 0, then −1. (+1/0) lies 0.95 eV above the valence-band top and 4.19 eV below the conduction-band bottom. (0/−1) lies 3.11 eV above the valence-band top and 2.04 eV below the conduction-band bottom.", "Counting from the valence-band top, the study from r²SCAN's energies, in the same gap, has (+1/0) at 1.63 eV; (0/−1) at 3.49 eV.", "At a charge of 0, with four unpaired electrons and 81% of the atoms' spin on one Co, it has 4 O at 1.81 to 1.87 Å, where Ga had 4 O at 1.82 to 1.85 Å. At a charge of −1, with three unpaired electrons and 93% of the atoms' spin on one Co, it has 4 O at 1.91 to 1.97 Å, where Ga had 4 O at 1.82 to 1.85 Å. At a charge of +1, with five unpaired electrons and 68% of the atoms' spin on one Co, it has 4 O at 1.77 to 1.80 Å, where Ga had 4 O at 1.82 to 1.85 Å.", "In HSE06 some of the charge is in a band at a charge of −2, so that state is left out.", "HSE06 often makes so wide a gap too narrow, by a few tenths of an eV or, in the widest, by over 2 eV, so levels may lie further from one edge or both than is given, and one just inside the true gap may be missed."]}, "run_times": {"this_property": ["Our DFT code, r²SCAN single point (52 atoms, 16 k-points): 18 s on 16 vCPUs (AMD EPYC).", "Our DFT code, HSE06 single point (52 atoms, 8 k-points): 2.4 min on 32 vCPUs (AMD EPYC).", "Our DFT code, r²SCAN single point with band energies (52 atoms, 36 k-points, bands at 4 k-points): 25 s on 16 vCPUs (AMD EPYC).", "Our DFT code, r²SCAN DFPT Γ-point phonons, permittivity and Born charges with their ground state (52 atoms, 16 k-points, further k-points of its own for the field's response): 5.2 min on 16 vCPUs (AMD EPYC).", "pydefect, finite-size charge corrections, 34 runs: 2 to 3 s each on 4 vCPUs (AMD EPYC), summing to 75 s.", "Its runs, timed or not, include those on the perfect crystal, and the semilocal search for the defect's structures."]}}